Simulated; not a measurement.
{"formula": "SrCa2Se3", "space_group": "P-3m1", "property": "point defect", "of": {"defect": "La on Ca's site"}, "method": {"name": "r²SCAN+rVV10 supercell at one k-point, searched from several starting structures in PBEsol, corrected for its size, and set against HSE06's band edges", "program": "VASP 6.6.1, with our DFT code for the band edges and the permittivity, and pydefect 0.10.1 for the correction"}, "notes": ["Charges from +1 to −1 were calculated, in a supercell of 54 atoms whose images lie 12.8 Å apart. There, at one mean-value k-point, away from Γ, VASP relaxed ten defect structures with PBEsol, and then, with r²SCAN+rVV10, the best at each charge that the defect held. A relaxation stops, often at its first step in the second functional, once it is predicted to gain under 4 meV more in the first or 8 meV in the second, and that gain is counted. One that runs out of steps may have up to 50 meV left. The size correction (after Kumagai and Oba) uses a static permittivity of 10.6 to 10.7 by axis.", "The remaining notes are on the crystal's structure and ground state.", "The gap in r²SCAN+rVV10 is typically 20 to 30% too narrow, by our tests."], "caution": "Some of these results are doubtful; see the notes after them.", "structure": {"cell": {"a": 4.255, "c": 10.437}, "sites": [["Sr", "1a", 0, 0, 0], ["Ca", "2d", "1/3", "2/3", 0.3388], ["Se", "1b", 0, 0, 0.5], ["Se", "2d", "1/3", "2/3", 0.8217]], "relaxed_in": "r²SCAN+rVV10", "starting_structure": "a calculated one from the Open Quantum Materials Database"}, "values": {"host_band_gap_eV": 2.97, "stable_charges": [1, 0], "transition_levels": [{"charges": "+1/0", "above_valence_band_eV": 2.9, "below_conduction_band_eV": 0.07, "kind": "probably a shallow donor"}], "formation_energy_with_fermi_level_at_valence_band_top_eV": {"+1": -2.23, "0": 0.67}, "formation_energy_with_fermi_level_in_mid_gap_eV": -0.74, "growth_for_these_energies": {"favours_the_defect": "most", "chemical_potentials_from_elements_at_0_K_eV": {"La": 0.0, "Ca": -0.12}, "in_equilibrium_with": ["the phases into which the crystal would decompose, in its place", "solid CaSe from the Materials Project", "solid LaSe from the Materials Project"]}, "unpaired_electrons": {"+1": 0, "0": 1}}, "ground_state": {"method": "r²SCAN+rVV10", "program": "our DFT code", "energy_above_hull_meV_per_atom": 9, "magnetic_order": "none"}, "notes_on_the_results": {"notes": ["Aligned by the mean electrostatic potential, HSE06's valence-band top lies 0.30 eV below r²SCAN+rVV10's, and its conduction-band bottom 0.20 eV above r²SCAN+rVV10's, whose gap is 2.46 eV with the supercell's settings. Unless it is said below, a deep level stays put while those edges move, so its depth changes by that edge's shift.", "At a charge of 0 the electron has a wide orbital made of the band's own states, so that electron's energy is counted from the conduction-band bottom, and moves with it from r²SCAN to HSE06.", "At a charge of +1, it has 6 Se at 2.98 Å, where Ca had 6 Se at 2.98 Å. At a charge of 0, with one unpaired electron, it has 6 Se at 2.99 Å, where Ca had 6 Se at 2.98 Å.", "These energies put the crystal 9 meV per atom above its competing phases of other formulas, which is within the functional's error, so it is taken as level with them, which narrows the chemical potentials' range or fixes them.", "Where La has a partly filled d or f shell, its levels are less sure, since r²SCAN misplaces such a shell. At a charge of −1 the extra electrons spread widely from each of the search's usual starting structures that settled in PBEsol, whose conduction band lies too low. So four distorted starting structures were relaxed again at a k-point where that band lies 0.55 eV higher. None gave a settled structure with those electrons localised in the gap. A DX centre isn't ruled out.", "With the Fermi level less than 2.23 eV above the valence-band top its energy is below zero, so it would form until it had pushed the Fermi level back.", "The level (+1/0) is probably shallow, since nearly all of its depth is the correction for the cell's size. Only the nearest neighbours are listed, so longer bonds may be left out. HSE06 often makes so wide a gap too narrow, by a few tenths of an eV or, in the widest, by over 2 eV, so levels may lie further from one edge or both than is given, and one just inside the true gap may be missed. The edges' error also passes into the formation energies of charged states, and of those with a shallow or localised carrier."], "on_the_method": {"known_error": "Twenty donors' levels were 0.15 eV from measured ones on average, but the seven deeper than 0.1 eV were 0.4 off and the worst 1.4; formation energies were 0.5 eV off for Schottky and Frenkel pairs, nearly all in halides, and a like calculation of neutral oxygen vacancies was 0.8 eV off."}}, "run_times": {"this_property": ["Our DFT code, r²SCAN single point, 2 runs (6 atoms): 6 s (81 k-points) and 8 s (243 k-points) on 4 vCPUs (AMD EPYC).", "Our DFT code, r²SCAN single point with band energies, 2 runs (6 atoms, 81 k-points): 7 s (bands at 11 k-points) and 13 s (bands at 58 k-points) on 4 vCPUs (AMD EPYC).", "Our DFT code, HSE06 single point with band energies (6 atoms, 81 k-points, bands at 1 k-point): 24 s on 16 vCPUs (AMD EPYC).", "Our DFT code, r²SCAN single point with band energies (6 atoms, 144 k-points, bands at 4 k-points): 8 s on 4 vCPUs (Intel Xeon).", "Our DFT code, r²SCAN DFPT Γ-point phonons, permittivity and Born charges with their ground state (6 atoms, 81 k-points, further k-points of its own for the field's response): 14 s on 16 vCPUs (AMD EPYC).", "pydefect, finite-size charge corrections, 9 runs: 2 s each on 4 vCPUs, summing to 18 s.", "Its runs, timed or not, include those on the perfect crystal, and any on an element, but not those behind its hull of competing phases."]}}